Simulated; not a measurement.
{"series": "exchange with a surface group, as the reaction changes (crystal: Si; face: (001)-2×1; cover of the other sites: H; at a surface Ge atom next to Ge)", "what_changes": "the reaction", "about": "These values are gathered from the members' own records, and the series may have further members that aren't given here. A pair of members is compared in the methods that have both. The methods disagree on it if two put it in opposite orders, each by more than any stated margin, and it's otherwise too close to tell if one is within that margin. Signs are counted likewise. A percentage is null where the mean size is within the margin. Agreement between methods doesn't show that they're right.", "quantities": [{"quantity": "the barrier from the lowest earlier minimum on the surface to the saddle, in eV", "methods_and_checks": [{"for": ["Ga(CH₃)₃(g) + H* → Ga(CH₃)₂* + CH₄(g)", "GeH₃SiH₃(g) + H* → GeH₃* + SiH₄(g)", "GeH₃SiH₃(g) + H* → SiH₃* + GeH₄(g)", "SiH₃CH₃(g) + H* → SiH₂CH₃* + H₂(g)"], "about": "Plane-wave PAW DFT on slabs in VASP 6.6.1, with no zero-point terms. A learned potential proposed the structures, r²SCAN+rVV10 converged them, and any other method is a single point on those. This sort of step hasn't been checked against measurements. Where 17 of our saddles' energies from the gas were set against experiments, mostly for small molecules on silicon and metals, r²SCAN+rVV10 was off by 0.38 eV on average (70% of their mean size), and too low in 16. On the same structures the error was 0.30 eV (55%) in rev-vdW-DF2, 0.28 eV (51%) in RPBE. These checks, and any counts of repeated searches, are from calculations in our DFT code, another code. On our DFT code's structures for 81 cases, VASP's barriers and energies differed from that code's by a mean 0.016 eV in r²SCAN+rVV10 (1.4% of their mean size), by 0.009 eV or less in HSE06-D3(BJ) and RPBE (under 1%), and by 0.031 eV in rev-vdW-DF2 (3%). In the 38 quickest of 64 cases that were repeated whole, r²SCAN+rVV10's values differed by a median 0.013 eV (1%). But three of those searches ended with another path or site, and had values up to fourfold, or 1.5 eV, apart. RPBE has no dispersion term, so can put a state that dispersion binds, as it does a large adsorbed molecule, far too high. The methods' agreement is therefore also counted without it. A value “on a cluster” is a hybrid's on the slab, corrected to the named method on a cluster that is cut from it, and so isn't independent of that hybrid's."}, {"for": ["GeCl₄(g) + H* → GeCl₃* + HCl(g)", "Si₂Cl₆(g) + H* → SiCl₃* + SiHCl₃(g)"], "about": "Plane-wave PAW DFT on slabs in VASP 6.6.1, with no zero-point terms. A learned potential proposed the structures, r²SCAN+rVV10 converged them, and any other method is a single point on those. This sort of step hasn't been checked against measurements. Where 17 of our saddles' energies from the gas were set against experiments, mostly for small molecules on silicon and metals, r²SCAN+rVV10 was off by 0.38 eV on average (70% of their mean size), and too low in 16. On the same structures the error was 0.30 eV (55%) in rev-vdW-DF2, 0.28 eV (51%) in RPBE. These checks, and any counts of repeated searches, are from calculations in our DFT code, another code. On our DFT code's structures for 81 cases, VASP's barriers and energies differed from that code's by a mean 0.016 eV in r²SCAN+rVV10 (1.4% of their mean size), by 0.009 eV or less in HSE06-D3(BJ) and RPBE (under 1%), and by 0.031 eV in rev-vdW-DF2 (3%). In the 38 quickest of 64 cases that were repeated whole, r²SCAN+rVV10's values differed by a median 0.013 eV (1%). But three of those searches ended with another path or site, and had values up to fourfold, or 1.5 eV, apart. RPBE has no dispersion term, so can put a state that dispersion binds, as it does a large adsorbed molecule, far too high. The methods' agreement is therefore also counted without it."}], "members": [{"member": "Ga(CH₃)₃(g) + H* → Ga(CH₃)₂* + CH₄(g)", "r²SCAN+rVV10": 0.84, "CCSD(T) on a cluster": 1.09, "HSE06-D3(BJ)": 0.9, "rev-vdW-DF2": 0.8, "RPBE": 0.95, "ωB97M-V on a cluster": 1.15}, {"member": "GeCl₄(g) + H* → GeCl₃* + HCl(g)", "note": "No path was found."}, {"member": "GeH₃SiH₃(g) + H* → GeH₃* + SiH₄(g)", "r²SCAN+rVV10": 1.56, "CCSD(T) on a cluster": 1.75, "HSE06-D3(BJ)": 1.7, "rev-vdW-DF2": 1.49, "RPBE": 1.2, "ωB97M-V on a cluster": 1.74}, {"member": "GeH₃SiH₃(g) + H* → SiH₃* + GeH₄(g)", "r²SCAN+rVV10": 2.18, "CCSD(T) on a cluster": 2.57, "HSE06-D3(BJ)": 2.26, "rev-vdW-DF2": 2.02, "RPBE": 1.97, "ωB97M-V on a cluster": 2.65}, {"member": "SiH₃CH₃(g) + H* → SiH₂CH₃* + H₂(g)", "r²SCAN+rVV10": 2.04, "CCSD(T) on a cluster": 2.37, "HSE06-D3(BJ)": 2.02, "rev-vdW-DF2": 1.81, "RPBE": 1.93, "ωB97M-V on a cluster": 2.27}, {"member": "Si₂Cl₆(g) + H* → SiCl₃* + SiHCl₃(g)", "note": "No path was found."}], "agreement": {"margin": 0.03, "all methods but CCSD(T) on a cluster and RPBE and ωB97M-V on a cluster": {"on_each_member's_sign": {"agree": 4, "disagree": 0}, "on_each_pair's_order": {"agree": 6, "disagree": 0}}, "all methods": {"on_each_member's_sign": {"agree": 4, "disagree": 0}, "on_each_pair's_order": {"agree": 6, "disagree": 0}}, "HSE06-D3(BJ) against r²SCAN+rVV10": {"on_each_member's_sign": {"agree": 4, "disagree": 0}, "on_each_pair's_order": {"agree": 6, "disagree": 0}, "mean_difference": 0.065, "mean_absolute_difference_as_percent_of_the_mean_size": 4.5, "mean_absolute_difference_in_changes_between_members_as_percent_of_their_mean_size": 11.1}, "rev-vdW-DF2 against r²SCAN+rVV10": {"on_each_member's_sign": {"agree": 4, "disagree": 0}, "on_each_pair's_order": {"agree": 6, "disagree": 0}, "mean_difference": -0.125, "mean_absolute_difference_as_percent_of_the_mean_size": 7.6, "mean_absolute_difference_in_changes_between_members_as_percent_of_their_mean_size": 14.7}, "CCSD(T) on a cluster against r²SCAN+rVV10": {"on_each_member's_sign": {"agree": 4, "disagree": 0}, "on_each_pair's_order": {"agree": 6, "disagree": 0}, "mean_difference": 0.29, "mean_absolute_difference_as_percent_of_the_mean_size": 17.5, "mean_absolute_difference_in_changes_between_members_as_percent_of_their_mean_size": 15.1}, "RPBE against r²SCAN+rVV10": {"on_each_member's_sign": {"agree": 4, "disagree": 0}, "on_each_pair's_order": {"agree": 6, "disagree": 0}, "mean_difference": -0.143, "mean_absolute_difference_as_percent_of_the_mean_size": 11.9, "mean_absolute_difference_in_changes_between_members_as_percent_of_their_mean_size": 33.6}, "ωB97M-V on a cluster against r²SCAN+rVV10": {"on_each_member's_sign": {"agree": 4, "disagree": 0}, "on_each_pair's_order": {"agree": 6, "disagree": 0}, "mean_difference": 0.297, "mean_absolute_difference_as_percent_of_the_mean_size": 18.0, "mean_absolute_difference_in_changes_between_members_as_percent_of_their_mean_size": 21.1}}}, {"quantity": "the largest rise on the whole way from the reactants to the products, any desorption included, in eV", "methods_and_checks": [{"for": ["Ga(CH₃)₃(g) + H* → Ga(CH₃)₂* + CH₄(g)", "GeH₃SiH₃(g) + H* → GeH₃* + SiH₄(g)", "GeH₃SiH₃(g) + H* → SiH₃* + GeH₄(g)", "SiH₃CH₃(g) + H* → SiH₂CH₃* + H₂(g)"], "about": "Plane-wave PAW DFT on slabs in VASP 6.6.1, with no zero-point terms. A learned potential proposed the structures, r²SCAN+rVV10 converged them, and any other method is a single point on those. This sort of step hasn't been checked against measurements. Where 17 of our saddles' energies from the gas were set against experiments, mostly for small molecules on silicon and metals, r²SCAN+rVV10 was off by 0.38 eV on average (70% of their mean size), and too low in 16. On the same structures the error was 0.30 eV (55%) in rev-vdW-DF2, 0.28 eV (51%) in RPBE. These checks, and any counts of repeated searches, are from calculations in our DFT code, another code. On our DFT code's structures for 81 cases, VASP's barriers and energies differed from that code's by a mean 0.016 eV in r²SCAN+rVV10 (1.4% of their mean size), by 0.009 eV or less in HSE06-D3(BJ) and RPBE (under 1%), and by 0.031 eV in rev-vdW-DF2 (3%). In the 38 quickest of 64 cases that were repeated whole, r²SCAN+rVV10's values differed by a median 0.013 eV (1%). But three of those searches ended with another path or site, and had values up to fourfold, or 1.5 eV, apart. RPBE has no dispersion term, so can put a state that dispersion binds, as it does a large adsorbed molecule, far too high. The methods' agreement is therefore also counted without it. A value “on a cluster” is a hybrid's on the slab, corrected to the named method on a cluster that is cut from it, and so isn't independent of that hybrid's."}, {"for": ["GeCl₄(g) + H* → GeCl₃* + HCl(g)", "Si₂Cl₆(g) + H* → SiCl₃* + SiHCl₃(g)"], "about": "Plane-wave PAW DFT on slabs in VASP 6.6.1, with no zero-point terms. A learned potential proposed the structures, r²SCAN+rVV10 converged them, and any other method is a single point on those. This sort of step hasn't been checked against measurements. Where 17 of our saddles' energies from the gas were set against experiments, mostly for small molecules on silicon and metals, r²SCAN+rVV10 was off by 0.38 eV on average (70% of their mean size), and too low in 16. On the same structures the error was 0.30 eV (55%) in rev-vdW-DF2, 0.28 eV (51%) in RPBE. These checks, and any counts of repeated searches, are from calculations in our DFT code, another code. On our DFT code's structures for 81 cases, VASP's barriers and energies differed from that code's by a mean 0.016 eV in r²SCAN+rVV10 (1.4% of their mean size), by 0.009 eV or less in HSE06-D3(BJ) and RPBE (under 1%), and by 0.031 eV in rev-vdW-DF2 (3%). In the 38 quickest of 64 cases that were repeated whole, r²SCAN+rVV10's values differed by a median 0.013 eV (1%). But three of those searches ended with another path or site, and had values up to fourfold, or 1.5 eV, apart. RPBE has no dispersion term, so can put a state that dispersion binds, as it does a large adsorbed molecule, far too high. The methods' agreement is therefore also counted without it."}], "members": [{"member": "Ga(CH₃)₃(g) + H* → Ga(CH₃)₂* + CH₄(g)", "r²SCAN+rVV10": 0.84, "CCSD(T) on a cluster": 1.09, "HSE06-D3(BJ)": 0.9, "rev-vdW-DF2": 0.8, "RPBE": 1.22, "ωB97M-V on a cluster": 1.15}, {"member": "GeCl₄(g) + H* → GeCl₃* + HCl(g)", "note": "No path was found."}, {"member": "GeH₃SiH₃(g) + H* → GeH₃* + SiH₄(g)", "r²SCAN+rVV10": 1.56, "CCSD(T) on a cluster": 1.75, "HSE06-D3(BJ)": 1.7, "rev-vdW-DF2": 1.49, "RPBE": 1.62, "ωB97M-V on a cluster": 1.74}, {"member": "GeH₃SiH₃(g) + H* → SiH₃* + GeH₄(g)", "r²SCAN+rVV10": 2.18, "CCSD(T) on a cluster": 2.57, "HSE06-D3(BJ)": 2.26, "rev-vdW-DF2": 2.02, "RPBE": 2.36, "ωB97M-V on a cluster": 2.65}, {"member": "SiH₃CH₃(g) + H* → SiH₂CH₃* + H₂(g)", "r²SCAN+rVV10": 2.04, "CCSD(T) on a cluster": 2.37, "HSE06-D3(BJ)": 2.02, "rev-vdW-DF2": 1.81, "RPBE": 2.13, "ωB97M-V on a cluster": 2.27}, {"member": "Si₂Cl₆(g) + H* → SiCl₃* + SiHCl₃(g)", "note": "No path was found."}], "agreement": {"margin": 0.03, "all methods but CCSD(T) on a cluster and RPBE and ωB97M-V on a cluster": {"on_each_member's_sign": {"agree": 4, "disagree": 0}, "on_each_pair's_order": {"agree": 6, "disagree": 0}}, "all methods": {"on_each_member's_sign": {"agree": 4, "disagree": 0}, "on_each_pair's_order": {"agree": 6, "disagree": 0}}, "HSE06-D3(BJ) against r²SCAN+rVV10": {"on_each_member's_sign": {"agree": 4, "disagree": 0}, "on_each_pair's_order": {"agree": 6, "disagree": 0}, "mean_difference": 0.065, "mean_absolute_difference_as_percent_of_the_mean_size": 4.5, "mean_absolute_difference_in_changes_between_members_as_percent_of_their_mean_size": 11.1}, "rev-vdW-DF2 against r²SCAN+rVV10": {"on_each_member's_sign": {"agree": 4, "disagree": 0}, "on_each_pair's_order": {"agree": 6, "disagree": 0}, "mean_difference": -0.125, "mean_absolute_difference_as_percent_of_the_mean_size": 7.6, "mean_absolute_difference_in_changes_between_members_as_percent_of_their_mean_size": 14.7}, "CCSD(T) on a cluster against r²SCAN+rVV10": {"on_each_member's_sign": {"agree": 4, "disagree": 0}, "on_each_pair's_order": {"agree": 6, "disagree": 0}, "mean_difference": 0.29, "mean_absolute_difference_as_percent_of_the_mean_size": 17.5, "mean_absolute_difference_in_changes_between_members_as_percent_of_their_mean_size": 15.1}, "RPBE against r²SCAN+rVV10": {"on_each_member's_sign": {"agree": 4, "disagree": 0}, "on_each_pair's_order": {"agree": 6, "disagree": 0}, "mean_difference": 0.177, "mean_absolute_difference_as_percent_of_the_mean_size": 10.7, "mean_absolute_difference_in_changes_between_members_as_percent_of_their_mean_size": 23.3}, "ωB97M-V on a cluster against r²SCAN+rVV10": {"on_each_member's_sign": {"agree": 4, "disagree": 0}, "on_each_pair's_order": {"agree": 6, "disagree": 0}, "mean_difference": 0.297, "mean_absolute_difference_as_percent_of_the_mean_size": 18.0, "mean_absolute_difference_in_changes_between_members_as_percent_of_their_mean_size": 21.1}}}, {"quantity": "the saddle's energy from the gas, in eV", "methods_and_checks": [{"for": ["Ga(CH₃)₃(g) + H* → Ga(CH₃)₂* + CH₄(g)", "GeH₃SiH₃(g) + H* → GeH₃* + SiH₄(g)", "GeH₃SiH₃(g) + H* → SiH₃* + GeH₄(g)", "SiH₃CH₃(g) + H* → SiH₂CH₃* + H₂(g)"], "about": "Plane-wave PAW DFT on slabs in VASP 6.6.1, with no zero-point terms. A learned potential proposed the structures, r²SCAN+rVV10 converged them, and any other method is a single point on those. This sort of step hasn't been checked against measurements. Where 17 of our saddles' energies from the gas were set against experiments, mostly for small molecules on silicon and metals, r²SCAN+rVV10 was off by 0.38 eV on average (70% of their mean size), and too low in 16. On the same structures the error was 0.30 eV (55%) in rev-vdW-DF2, 0.28 eV (51%) in RPBE. These checks, and any counts of repeated searches, are from calculations in our DFT code, another code. On our DFT code's structures for 81 cases, VASP's barriers and energies differed from that code's by a mean 0.016 eV in r²SCAN+rVV10 (1.4% of their mean size), by 0.009 eV or less in HSE06-D3(BJ) and RPBE (under 1%), and by 0.031 eV in rev-vdW-DF2 (3%). In the 38 quickest of 64 cases that were repeated whole, r²SCAN+rVV10's values differed by a median 0.013 eV (1%). But three of those searches ended with another path or site, and had values up to fourfold, or 1.5 eV, apart. RPBE has no dispersion term, so can put a state that dispersion binds, as it does a large adsorbed molecule, far too high. The methods' agreement is therefore also counted without it. A value “on a cluster” is a hybrid's on the slab, corrected to the named method on a cluster that is cut from it, and so isn't independent of that hybrid's."}, {"for": ["GeCl₄(g) + H* → GeCl₃* + HCl(g)", "Si₂Cl₆(g) + H* → SiCl₃* + SiHCl₃(g)"], "about": "Plane-wave PAW DFT on slabs in VASP 6.6.1, with no zero-point terms. A learned potential proposed the structures, r²SCAN+rVV10 converged them, and any other method is a single point on those. This sort of step hasn't been checked against measurements. Where 17 of our saddles' energies from the gas were set against experiments, mostly for small molecules on silicon and metals, r²SCAN+rVV10 was off by 0.38 eV on average (70% of their mean size), and too low in 16. On the same structures the error was 0.30 eV (55%) in rev-vdW-DF2, 0.28 eV (51%) in RPBE. These checks, and any counts of repeated searches, are from calculations in our DFT code, another code. On our DFT code's structures for 81 cases, VASP's barriers and energies differed from that code's by a mean 0.016 eV in r²SCAN+rVV10 (1.4% of their mean size), by 0.009 eV or less in HSE06-D3(BJ) and RPBE (under 1%), and by 0.031 eV in rev-vdW-DF2 (3%). In the 38 quickest of 64 cases that were repeated whole, r²SCAN+rVV10's values differed by a median 0.013 eV (1%). But three of those searches ended with another path or site, and had values up to fourfold, or 1.5 eV, apart. RPBE has no dispersion term, so can put a state that dispersion binds, as it does a large adsorbed molecule, far too high. The methods' agreement is therefore also counted without it."}], "members": [{"member": "Ga(CH₃)₃(g) + H* → Ga(CH₃)₂* + CH₄(g)", "r²SCAN+rVV10": 0.37, "CCSD(T) on a cluster": 0.59, "HSE06-D3(BJ)": 0.36, "rev-vdW-DF2": 0.37, "RPBE": 1.22, "ωB97M-V on a cluster": 0.66}, {"member": "GeCl₄(g) + H* → GeCl₃* + HCl(g)", "note": "No path was found."}, {"member": "GeH₃SiH₃(g) + H* → GeH₃* + SiH₄(g)", "r²SCAN+rVV10": 1.21, "CCSD(T) on a cluster": 1.27, "HSE06-D3(BJ)": 1.17, "rev-vdW-DF2": 1.13, "RPBE": 1.62, "ωB97M-V on a cluster": 1.24}, {"member": "GeH₃SiH₃(g) + H* → SiH₃* + GeH₄(g)", "r²SCAN+rVV10": 1.83, "CCSD(T) on a cluster": 2.09, "HSE06-D3(BJ)": 1.74, "rev-vdW-DF2": 1.67, "RPBE": 2.36, "ωB97M-V on a cluster": 2.16}, {"member": "SiH₃CH₃(g) + H* → SiH₂CH₃* + H₂(g)", "r²SCAN+rVV10": 1.8, "CCSD(T) on a cluster": 2.06, "HSE06-D3(BJ)": 1.67, "rev-vdW-DF2": 1.55, "RPBE": 2.13, "ωB97M-V on a cluster": 1.95}, {"member": "Si₂Cl₆(g) + H* → SiCl₃* + SiHCl₃(g)", "note": "No path was found."}], "agreement": {"margin": 0.03, "all methods but CCSD(T) on a cluster and RPBE and ωB97M-V on a cluster": {"on_each_member's_sign": {"agree": 4, "disagree": 0}, "on_each_pair's_order": {"agree": 5, "disagree": 0, "too_close_to_tell": 1}}, "all methods": {"on_each_member's_sign": {"agree": 4, "disagree": 0}, "on_each_pair's_order": {"agree": 5, "disagree": 0, "too_close_to_tell": 1}}, "HSE06-D3(BJ) against r²SCAN+rVV10": {"on_each_member's_sign": {"agree": 4, "disagree": 0}, "on_each_pair's_order": {"agree": 5, "disagree": 0, "too_close_to_tell": 1}, "mean_difference": -0.0675, "mean_absolute_difference_as_percent_of_the_mean_size": 5.2, "mean_absolute_difference_in_changes_between_members_as_percent_of_their_mean_size": 8.2}, "rev-vdW-DF2 against r²SCAN+rVV10": {"on_each_member's_sign": {"agree": 4, "disagree": 0}, "on_each_pair's_order": {"agree": 5, "disagree": 0, "too_close_to_tell": 1}, "mean_difference": -0.123, "mean_absolute_difference_as_percent_of_the_mean_size": 9.4, "mean_absolute_difference_in_changes_between_members_as_percent_of_their_mean_size": 16.7}, "CCSD(T) on a cluster against r²SCAN+rVV10": {"on_each_member's_sign": {"agree": 4, "disagree": 0}, "on_each_pair's_order": {"agree": 5, "disagree": 0, "too_close_to_tell": 1}, "mean_difference": 0.2, "mean_absolute_difference_as_percent_of_the_mean_size": 15.4, "mean_absolute_difference_in_changes_between_members_as_percent_of_their_mean_size": 12.9}, "RPBE against r²SCAN+rVV10": {"on_each_member's_sign": {"agree": 4, "disagree": 0}, "on_each_pair's_order": {"agree": 5, "disagree": 0, "too_close_to_tell": 1}, "mean_difference": 0.53, "mean_absolute_difference_as_percent_of_the_mean_size": 40.7, "mean_absolute_difference_in_changes_between_members_as_percent_of_their_mean_size": 33.8}, "ωB97M-V on a cluster against r²SCAN+rVV10": {"on_each_member's_sign": {"agree": 4, "disagree": 0}, "on_each_pair's_order": {"agree": 5, "disagree": 0, "too_close_to_tell": 1}, "mean_difference": 0.2, "mean_absolute_difference_as_percent_of_the_mean_size": 15.4, "mean_absolute_difference_in_changes_between_members_as_percent_of_their_mean_size": 20.9}}}, {"quantity": "the adsorption energy, in eV", "methods_and_checks": [{"for": ["Ga(CH₃)₃(g) + H* → Ga(CH₃)₂* + CH₄(g)", "GeH₃SiH₃(g) + H* → GeH₃* + SiH₄(g)", "GeH₃SiH₃(g) + H* → SiH₃* + GeH₄(g)", "SiH₃CH₃(g) + H* → SiH₂CH₃* + H₂(g)"], "about": "Plane-wave PAW DFT on slabs in VASP 6.6.1, with no zero-point terms. A learned potential proposed the structures, r²SCAN+rVV10 converged them, and any other method is a single point on those. This sort of step hasn't been checked against measurements. Where 17 of our saddles' energies from the gas were set against experiments, mostly for small molecules on silicon and metals, r²SCAN+rVV10 was off by 0.38 eV on average (70% of their mean size), and too low in 16. On the same structures the error was 0.30 eV (55%) in rev-vdW-DF2, 0.28 eV (51%) in RPBE. These checks, and any counts of repeated searches, are from calculations in our DFT code, another code. On our DFT code's structures for 81 cases, VASP's barriers and energies differed from that code's by a mean 0.016 eV in r²SCAN+rVV10 (1.4% of their mean size), by 0.009 eV or less in HSE06-D3(BJ) and RPBE (under 1%), and by 0.031 eV in rev-vdW-DF2 (3%). In the 38 quickest of 64 cases that were repeated whole, r²SCAN+rVV10's values differed by a median 0.013 eV (1%). But three of those searches ended with another path or site, and had values up to fourfold, or 1.5 eV, apart. RPBE has no dispersion term, so can put a state that dispersion binds, as it does a large adsorbed molecule, far too high. The methods' agreement is therefore also counted without it. A value “on a cluster” is a hybrid's on the slab, corrected to the named method on a cluster that is cut from it, and so isn't independent of that hybrid's."}, {"for": ["GeCl₄(g) + H* → GeCl₃* + HCl(g)", "Si₂Cl₆(g) + H* → SiCl₃* + SiHCl₃(g)"], "about": "Plane-wave PAW DFT on slabs in VASP 6.6.1, with no zero-point terms. A learned potential proposed the structures, r²SCAN+rVV10 converged them, and any other method is a single point on those. This sort of step hasn't been checked against measurements. Where 17 of our saddles' energies from the gas were set against experiments, mostly for small molecules on silicon and metals, r²SCAN+rVV10 was off by 0.38 eV on average (70% of their mean size), and too low in 16. On the same structures the error was 0.30 eV (55%) in rev-vdW-DF2, 0.28 eV (51%) in RPBE. These checks, and any counts of repeated searches, are from calculations in our DFT code, another code. On our DFT code's structures for 81 cases, VASP's barriers and energies differed from that code's by a mean 0.016 eV in r²SCAN+rVV10 (1.4% of their mean size), by 0.009 eV or less in HSE06-D3(BJ) and RPBE (under 1%), and by 0.031 eV in rev-vdW-DF2 (3%). In the 38 quickest of 64 cases that were repeated whole, r²SCAN+rVV10's values differed by a median 0.013 eV (1%). But three of those searches ended with another path or site, and had values up to fourfold, or 1.5 eV, apart. RPBE has no dispersion term, so can put a state that dispersion binds, as it does a large adsorbed molecule, far too high. The methods' agreement is therefore also counted without it."}], "members": [{"member": "Ga(CH₃)₃(g) + H* → Ga(CH₃)₂* + CH₄(g)", "r²SCAN+rVV10": -0.46, "CCSD(T) on a cluster": -0.51, "HSE06-D3(BJ)": -0.54, "rev-vdW-DF2": -0.43, "RPBE": 0.28, "ωB97M-V on a cluster": -0.48}, {"member": "GeCl₄(g) + H* → GeCl₃* + HCl(g)", "r²SCAN+rVV10": -0.33, "HSE06-D3(BJ)": -0.47, "rev-vdW-DF2": -0.34, "RPBE": 0.31}, {"member": "GeH₃SiH₃(g) + H* → GeH₃* + SiH₄(g)", "r²SCAN+rVV10": -0.35, "CCSD(T) on a cluster": -0.49, "HSE06-D3(BJ)": -0.53, "rev-vdW-DF2": -0.35, "RPBE": 0.42, "ωB97M-V on a cluster": -0.5}, {"member": "GeH₃SiH₃(g) + H* → SiH₃* + GeH₄(g)", "r²SCAN+rVV10": -0.35, "CCSD(T) on a cluster": -0.48, "HSE06-D3(BJ)": -0.52, "rev-vdW-DF2": -0.36, "RPBE": 0.39, "ωB97M-V on a cluster": -0.49}, {"member": "SiH₃CH₃(g) + H* → SiH₂CH₃* + H₂(g)", "r²SCAN+rVV10": -0.25, "CCSD(T) on a cluster": -0.31, "HSE06-D3(BJ)": -0.35, "rev-vdW-DF2": -0.26, "RPBE": 0.2, "ωB97M-V on a cluster": -0.32}, {"member": "Si₂Cl₆(g) + H* → SiCl₃* + SiHCl₃(g)", "r²SCAN+rVV10": -0.48, "HSE06-D3(BJ)": -0.68, "rev-vdW-DF2": -0.48, "RPBE": 0.53}], "agreement": {"margin": 0.03, "all methods but CCSD(T) on a cluster and RPBE and ωB97M-V on a cluster": {"on_each_member's_sign": {"agree": 6, "disagree": 0}, "on_each_pair's_order": {"agree": 9, "disagree": 0, "too_close_to_tell": 6}}, "all methods": {"on_each_member's_sign": {"agree": 0, "disagree": 6}, "on_each_pair's_order": {"agree": 0, "disagree": 11, "too_close_to_tell": 4}}, "HSE06-D3(BJ) against r²SCAN+rVV10": {"on_each_member's_sign": {"agree": 6, "disagree": 0}, "on_each_pair's_order": {"agree": 9, "disagree": 0, "too_close_to_tell": 6}, "mean_difference": -0.145, "mean_absolute_difference_as_percent_of_the_mean_size": 39.2, "mean_absolute_difference_in_changes_between_members_as_percent_of_their_mean_size": 56.5}, "rev-vdW-DF2 against r²SCAN+rVV10": {"on_each_member's_sign": {"agree": 6, "disagree": 0}, "on_each_pair's_order": {"agree": 11, "disagree": 0, "too_close_to_tell": 4}, "mean_difference": 0.0, "mean_absolute_difference_as_percent_of_the_mean_size": 2.7, "mean_absolute_difference_in_changes_between_members_as_percent_of_their_mean_size": 15.6}, "RPBE against r²SCAN+rVV10": {"on_each_member's_sign": {"agree": 0, "disagree": 6}, "on_each_pair's_order": {"agree": 2, "disagree": 8, "too_close_to_tell": 5}, "mean_difference": 0.725, "mean_absolute_difference_as_percent_of_the_mean_size": 195.9, "mean_absolute_difference_in_changes_between_members_as_percent_of_their_mean_size": 207.1}, "CCSD(T) on a cluster against r²SCAN+rVV10": {"on_each_member's_sign": {"agree": 4, "disagree": 0}, "on_each_pair's_order": {"agree": 3, "disagree": 0, "too_close_to_tell": 3}, "mean_difference": -0.095, "mean_absolute_difference_as_percent_of_the_mean_size": 27.0, "mean_absolute_difference_in_changes_between_members_as_percent_of_their_mean_size": 54.0}, "ωB97M-V on a cluster against r²SCAN+rVV10": {"on_each_member's_sign": {"agree": 4, "disagree": 0}, "on_each_pair's_order": {"agree": 3, "disagree": 0, "too_close_to_tell": 3}, "mean_difference": -0.095, "mean_absolute_difference_as_percent_of_the_mean_size": 27.0, "mean_absolute_difference_in_changes_between_members_as_percent_of_their_mean_size": 73.0}}}, {"quantity": "the reaction energy, in eV", "methods_and_checks": [{"for": ["Ga(CH₃)₃(g) + H* → Ga(CH₃)₂* + CH₄(g)", "GeH₃SiH₃(g) + H* → GeH₃* + SiH₄(g)", "GeH₃SiH₃(g) + H* → SiH₃* + GeH₄(g)", "SiH₃CH₃(g) + H* → SiH₂CH₃* + H₂(g)"], "about": "Plane-wave PAW DFT on slabs in VASP 6.6.1, with no zero-point terms. A learned potential proposed the structures, r²SCAN+rVV10 converged them, and any other method is a single point on those. This sort of step hasn't been checked against measurements. Where 17 of our saddles' energies from the gas were set against experiments, mostly for small molecules on silicon and metals, r²SCAN+rVV10 was off by 0.38 eV on average (70% of their mean size), and too low in 16. On the same structures the error was 0.30 eV (55%) in rev-vdW-DF2, 0.28 eV (51%) in RPBE. These checks, and any counts of repeated searches, are from calculations in our DFT code, another code. On our DFT code's structures for 81 cases, VASP's barriers and energies differed from that code's by a mean 0.016 eV in r²SCAN+rVV10 (1.4% of their mean size), by 0.009 eV or less in HSE06-D3(BJ) and RPBE (under 1%), and by 0.031 eV in rev-vdW-DF2 (3%). In the 38 quickest of 64 cases that were repeated whole, r²SCAN+rVV10's values differed by a median 0.013 eV (1%). But three of those searches ended with another path or site, and had values up to fourfold, or 1.5 eV, apart. RPBE has no dispersion term, so can put a state that dispersion binds, as it does a large adsorbed molecule, far too high. The methods' agreement is therefore also counted without it. A value “on a cluster” is a hybrid's on the slab, corrected to the named method on a cluster that is cut from it, and so isn't independent of that hybrid's."}, {"for": ["GeCl₄(g) + H* → GeCl₃* + HCl(g)", "Si₂Cl₆(g) + H* → SiCl₃* + SiHCl₃(g)"], "about": "Plane-wave PAW DFT on slabs in VASP 6.6.1, with no zero-point terms. A learned potential proposed the structures, r²SCAN+rVV10 converged them, and any other method is a single point on those. This sort of step hasn't been checked against measurements. Where 17 of our saddles' energies from the gas were set against experiments, mostly for small molecules on silicon and metals, r²SCAN+rVV10 was off by 0.38 eV on average (70% of their mean size), and too low in 16. On the same structures the error was 0.30 eV (55%) in rev-vdW-DF2, 0.28 eV (51%) in RPBE. These checks, and any counts of repeated searches, are from calculations in our DFT code, another code. On our DFT code's structures for 81 cases, VASP's barriers and energies differed from that code's by a mean 0.016 eV in r²SCAN+rVV10 (1.4% of their mean size), by 0.009 eV or less in HSE06-D3(BJ) and RPBE (under 1%), and by 0.031 eV in rev-vdW-DF2 (3%). In the 38 quickest of 64 cases that were repeated whole, r²SCAN+rVV10's values differed by a median 0.013 eV (1%). But three of those searches ended with another path or site, and had values up to fourfold, or 1.5 eV, apart. RPBE has no dispersion term, so can put a state that dispersion binds, as it does a large adsorbed molecule, far too high. The methods' agreement is therefore also counted without it."}], "members": [{"member": "Ga(CH₃)₃(g) + H* → Ga(CH₃)₂* + CH₄(g)", "r²SCAN+rVV10": -1.15, "CCSD(T) on a cluster": -1.19, "HSE06-D3(BJ)": -1.26, "rev-vdW-DF2": -1.15, "RPBE": -0.82, "ωB97M-V on a cluster": -1.14}, {"member": "GeCl₄(g) + H* → GeCl₃* + HCl(g)", "r²SCAN+rVV10": -0.44, "HSE06-D3(BJ)": -0.67, "rev-vdW-DF2": -0.54, "RPBE": 0.06}, {"member": "GeH₃SiH₃(g) + H* → GeH₃* + SiH₄(g)", "r²SCAN+rVV10": -0.42, "CCSD(T) on a cluster": -0.54, "HSE06-D3(BJ)": -0.5, "rev-vdW-DF2": -0.44, "RPBE": -0.22, "ωB97M-V on a cluster": -0.51}, {"member": "GeH₃SiH₃(g) + H* → SiH₃* + GeH₄(g)", "r²SCAN+rVV10": -0.27, "CCSD(T) on a cluster": -0.38, "HSE06-D3(BJ)": -0.37, "rev-vdW-DF2": -0.31, "RPBE": -0.1, "ωB97M-V on a cluster": -0.35}, {"member": "SiH₃CH₃(g) + H* → SiH₂CH₃* + H₂(g)", "r²SCAN+rVV10": -0.33, "CCSD(T) on a cluster": -0.33, "HSE06-D3(BJ)": -0.42, "rev-vdW-DF2": -0.39, "RPBE": -0.06, "ωB97M-V on a cluster": -0.29}, {"member": "Si₂Cl₆(g) + H* → SiCl₃* + SiHCl₃(g)", "r²SCAN+rVV10": -0.65, "HSE06-D3(BJ)": -0.79, "rev-vdW-DF2": -0.65, "RPBE": -0.14}], "agreement": {"margin": 0.03, "all methods but CCSD(T) on a cluster and RPBE and ωB97M-V on a cluster": {"on_each_member's_sign": {"agree": 6, "disagree": 0}, "on_each_pair's_order": {"agree": 14, "disagree": 0, "too_close_to_tell": 1}}, "all methods": {"on_each_member's_sign": {"agree": 5, "disagree": 1}, "on_each_pair's_order": {"agree": 10, "disagree": 5}}, "HSE06-D3(BJ) against r²SCAN+rVV10": {"on_each_member's_sign": {"agree": 6, "disagree": 0}, "on_each_pair's_order": {"agree": 14, "disagree": 0, "too_close_to_tell": 1}, "mean_difference": -0.125, "mean_absolute_difference_as_percent_of_the_mean_size": 23.0, "mean_absolute_difference_in_changes_between_members_as_percent_of_their_mean_size": 16.9}, "rev-vdW-DF2 against r²SCAN+rVV10": {"on_each_member's_sign": {"agree": 6, "disagree": 0}, "on_each_pair's_order": {"agree": 14, "disagree": 0, "too_close_to_tell": 1}, "mean_difference": -0.0367, "mean_absolute_difference_as_percent_of_the_mean_size": 6.7, "mean_absolute_difference_in_changes_between_members_as_percent_of_their_mean_size": 13.0}, "RPBE against r²SCAN+rVV10": {"on_each_member's_sign": {"agree": 5, "disagree": 1}, "on_each_pair's_order": {"agree": 10, "disagree": 4, "too_close_to_tell": 1}, "mean_difference": 0.33, "mean_absolute_difference_as_percent_of_the_mean_size": 60.7, "mean_absolute_difference_in_changes_between_members_as_percent_of_their_mean_size": 49.4}, "CCSD(T) on a cluster against r²SCAN+rVV10": {"on_each_member's_sign": {"agree": 4, "disagree": 0}, "on_each_pair's_order": {"agree": 5, "disagree": 1}, "mean_difference": -0.0675, "mean_absolute_difference_as_percent_of_the_mean_size": 12.4, "mean_absolute_difference_in_changes_between_members_as_percent_of_their_mean_size": 15.8}, "ωB97M-V on a cluster against r²SCAN+rVV10": {"on_each_member's_sign": {"agree": 4, "disagree": 0}, "on_each_pair's_order": {"agree": 5, "disagree": 1}, "mean_difference": -0.03, "mean_absolute_difference_as_percent_of_the_mean_size": 10.1, "mean_absolute_difference_in_changes_between_members_as_percent_of_their_mean_size": 17.6}}}]}